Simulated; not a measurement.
{"formula": "Rh4ZnAl3", "space_group": "I4/mmm", "property": "relaxed structure and formation energy", "method": {"name": "r²SCAN", "program": "dft", "known_error": "On alloys and other crystals with few anions or none in our tests, it missed measured formation enthalpies by 0.05 eV per atom and volumes by 1.5% on average. Its competing phases and elements may have used any of our builds. Put on one zero, their energies agreed within 0.13 meV per atom in nine of ten, but about one magnetic run in fifty ended in another state."}, "notes": ["A learned potential took the relaxation's first steps, and DFT finished it. No distortion of lower symmetry was looked for, except any that an order of spins or orbitals brings, so the crystal may be unstable against one.", "The hull is built from a list of measured and predicted phases of these elements, in the same method. Most of those were relaxed by a learned potential and then loosely by DFT, which in a few left the potential's cell as it was.", "In our tests the cohesive energies of 22 transition metals missed by 0.4 eV per atom on average, and a compound carries its elements' errors in proportion.", "The states at the Fermi level are averaged over about 0.1 eV.", "A label such as Al1 counts that element's sites, in the structure's order.", "The formation energy is relative to fcc Rh, hcp Zn and fcc Al."], "values": {"formation_energy_eV_per_atom": -1.037, "energy_above_hull_meV_per_atom": 0, "cohesive_energy_eV_per_atom": 5.29, "band_gap_eV": 0.0, "states_at_fermi_level_per_eV_per_atom": 0.18, "unenhanced_sommerfeld_coefficient_mJ_per_K2_per_mol_of_atoms": 0.42, "density_g_per_cm3": 8.78, "volume_Å3_per_atom": 13.19, "magnetic_order": "none", "dimensions_of_bonding": 3, "is_polar": false, "nearest_neighbours_Å": {"Rh–Al": 2.56, "Rh–Zn": 2.59}, "neighbours": {"Rh": "6 Al (2 at 2.56, 2 at 2.58 and 2 at 2.59 Å), 2 Zn at 2.59 Å and 6 Rh (1 at 2.95, 4 at 2.98 and 1 at 3.01 Å)", "Zn": "8 Rh at 2.59 Å and 6 Al (2 at 2.96 and 4 at 2.98 Å)", "Al1": "8 Rh at 2.59 Å, 4 Zn at 2.98 Å and 2 Al at 3.00 Å", "Al2": "8 Rh (4 at 2.56 and 4 at 2.58 Å), 1 Zn at 2.96 Å and 5 Al (4 at 2.98 and 1 at 3.00 Å)"}, "lowest_mixture_of_other_formulas": [{"formula": "Rh6ZnAl5", "space_group": "Cmmm", "share_of_atoms": 0.5, "formation_energy_eV_per_atom": -1.087, "structure_is_from": "Alexandria"}, {"formula": "Rh3ZnAl2", "space_group": "P4/mmm", "share_of_atoms": 0.5, "formation_energy_eV_per_atom": -0.984, "structure_is_from": "OQMD"}], "energy_above_that_mixture_meV_per_atom": -2}, "structure": {"cell": {"a": 4.209, "c": 11.913}, "sites": [["Rh", "8g", 0, 0.5, 0.1264], ["Zn", "2a", 0, 0, 0], ["Al", "2b", 0, 0, 0.5], ["Al", "4e", 0, 0, 0.2484]], "relaxed_in": "r²SCAN", "before_relaxation": {"source": "a guess, made by putting other elements into another crystal's structure, and relaxing or resizing it with learned potentials", "space_group": "I4/mmm", "cell": {"a": 4.216, "c": 11.938}, "sites": [["Rh", "8g", 0, 0.5, 0.1261], ["Zn", "2a", 0, 0, 0], ["Al", "2b", 0, 0, 0.5], ["Al", "4e", 0, 0, 0.2484]]}}, "notes_on_the_results": {"notes": ["Another structure of this formula, one from Alexandria in space group Pmmm, lies 3 meV per atom above the crystal, which counts as a tie, and has nearly the same volume.", "The relaxed crystal is itself among the listed phases, one built by analogy with a form of LiRh₄Al₃.", "No lower state came from starting with parallel spins."]}, "run_times": {"relaxation_and_ground_state": ["The learned potential PET-MAD, first guess at the structure, which DFT may not use (8 atoms): 11 s on 4 vCPUs (AMD EPYC).", "r²SCAN single point, 5 runs (8 atoms): from 5 s (288 k-points, light settings) to 10 s (288 k-points, spin-polarised, light settings) on 4 vCPUs (AMD EPYC), summing to 40 s.", "r²SCAN relaxation (8 atoms, 400 k-points, 7 steps): 16 s on 4 vCPUs (AMD EPYC).", "r²SCAN single point with band energies (8 atoms, 400 k-points, bands at 184 k-points): 17 s on 4 vCPUs (AMD EPYC).", "Together these used 5.6 vCPU-minutes."]}}